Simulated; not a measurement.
{"material": "amorphous Nb₂O₅", "defect": "Al in place of Nb", "method": "These results are calculated by density functional theory, in the hybrid HSE06 unless a key names another functional. The film is modelled by 6 periodic cells, with no surface, which were chosen from 8 for a low energy and a wide gap. First the learned potential PET-MAD-S 1.6 quenched them from the melt at about 60 K/ps, with springs to keep hot anions from pairing. r²SCAN then aged each by keeping whichever of over 100 local disturbances lowered it, and r²SCAN+rVV10 relaxed it to zero stress. Plain r²SCAN then relaxed its atoms once more. Each site is a random Nb atom of a cell. The film only relaxes about the defect, and isn't melted or annealed with it, so an impurity that was there during growth may be bonded otherwise. Our plane-wave PAW DFT code relaxed each charge at fixed volume and spin, first in r²SCAN (500 eV) from distorted starts and from the neighbouring charges' structures, and then in HSE06 (450 eV) from the best of those, at Γ. Spin–orbit coupling and zero-point motion are left out. Charged cells have Kumagai and Oba's correction, and vertical levels that of Gake et al., both in our own code, with the film's dielectric constants from perturbation theory in r²SCAN, at Γ in one to three of its cells.", "known_error": "In our tests, mostly on vacancies, H and main-group guests in oxides and nitrides, a site's thermodynamic level in HSE06 moved by 0.05 eV in VASP at the same structures (root mean square), by 0.2 in a cell four times as large, and by 0.2 with 60% more starts, which moved a mean of six sites by 0.1. Most hardly moved, and a few by 1 eV or more. Those starts moved HSE06's vertical levels by 0.4 eV, and formation energies in both HSE06 and r²SCAN by 0.2, apart from two sites in Si₃N₄. Where we compared them, HSE06's gaps of such cells lay from about 1.5 eV under measured ones (SiO₂ and AlN) to about 1 over (Nb₂O₅), so whether a level near an edge is in a real film's gap isn't settled.", "check_against_measurements": "In HSE06, eleven vertical levels in amorphous oxides were 0.9 eV from measured absorption, photoemission and detrapping energies (root mean square), which misses our bar of 0.6, though an absorption also has the attraction that these leave out. The error in a change was 1.2 eV, against 2.1 for predicting none. HSE06's thermodynamic levels in two silicate glasses failed against redox potentials in melts: under 80% of pairs were in order, and changes were worse than predicting none. A melt compensates each charge and these cells don't, and the errors follow the defect's charge, by about 1 eV for each unit.", "warnings": ["Some of these results are doubtful; see the notes after them."], "definitions": "A level is the Fermi level at which two relaxed charges are equal in energy, whatever barrier lies between them. A vertical level keeps the atoms of its first charge, and has no attraction between electron and hole. Each method's edges are its own highest filled and lowest empty levels of the same cell with nothing added. They can be tail states, and they and the film's own traps can lie on the miscoordinated atoms that a fast quench leaves. U is the level at which a charge gains an electron less that at which it loses one. It is given only at sites where every carrier is on or beside the defect, and the spin on the Al changes in both steps with no bond between anions made or broken, so its mean needn't be the difference of the mean levels. A carrier counts as spread if under about half of it lies in a sphere of 15 atoms' volume. So small a cell can't hold a shallow, hydrogen-like state. A state with no unpaired electron is spin-restricted. Each method has its own state of each charge, which is the lowest that it found, except that one with a spread carrier has to be 0.7 eV lower to count, and one with a carrier trapped elsewhere 0.5 eV. Charges that weren't tried can be lower, as the film itself can trap further carriers. A bond is any contact within 0.45 Å of the covalent radii's sum that no third atom bridges at over 80°. Formation energies have the Fermi level at the method's own valence edge, and exchange atoms with fcc Al and bcc Nb. They leave out what the glass itself gained, where undoing the defect shows a gain. If the Al held all the change, its formal valence would be the charge plus 5. An atom's spin or share is that in its Voronoi cell.", "charges_tried": ["0", "−1", "−2"], "site": "5 of 6", "place_angstrom": [5.29, 5.58, -1.07], "bonds_of_the_Nb_that_was_there_in_r2scan": "O at 1.80, O at 1.91, O at 1.97, O at 2.03, O at 2.18, O at 2.23 Å", "the_host_cells_atoms_by_number_of_bonds_in_r2scan": {"Nb": {"4": 1, "5": 11, "6": 17, "7": 1}, "O": {"1": 2, "2": 53, "3": 20}}, "structure_before_relaxing_made_from_the_r2scan_host": {"lattice_angstrom": [[11.765, 0.346, 0.463], [0.338, 11.772, 0.193], [0.458, 0.195, 11.737]], "positions_angstrom": {"Nb1": [0.79, 10.2, 6.24], "Nb2": [12.47, 1.19, 11.89], "Nb3": [1.49, 6.69, 4.78], "Nb4": [4.36, 4.09, 1.73], "Nb5": [7.55, 4.98, 6.65], "Nb6": [2.2, 2.2, 2.09], "Nb7": [11.24, 4.15, 4.34], "Nb8": [8.35, 6.76, 0.3], "Nb9": [4.8, 3.25, 8.21], "Nb10": [9.08, 1.04, 11.5], "Nb11": [4.01, 11.77, 6.88], "Nb12": [5.08, 6.5, 4.51], "Nb13": [8.34, 4.84, 3.07], "Nb14": [8.82, 11.55, 6.56], "Nb15": [6.08, 11.18, 3.95], "Nb16": [5.52, 1.91, 11.16], "Nb17": [8.27, 1.8, 3.25], "Nb18": [3.33, 7.57, 1.54], "Nb19": [2.2, 5.88, 8.24], "Nb20": [0.61, 7.03, 11.44], "Nb21": [7.99, 2.19, 8.16], "Nb22": [2.38, 4.13, 10.76], "Nb23": [0.87, 10.51, 2.73], "Nb24": [4.65, 8.54, 8.69], "Nb25": [7.08, 8.17, 2.81], "Nb26": [10.36, 7.91, 3.52], "Nb27": [7.58, 8.54, 6.24], "Nb28": [1.49, 10.06, 9.87], "Nb29": [3.66, 10.77, 0.98], "O30": [5.0, 7.68, 2.79], "O31": [10.03, 5.67, 3.71], "O32": [2.4, 11.08, 11.59], "O33": [6.15, 8.44, 7.46], "O34": [8.79, 1.87, 9.79], "O35": [7.27, 10.56, 5.39], "O36": [6.18, 8.22, 4.78], "O37": [1.01, 4.97, 4.19], "O38": [5.41, 7.64, 10.11], "O39": [1.24, 6.86, 9.46], "O40": [8.56, 4.01, 7.96], "O41": [12.62, 10.05, 8.58], "O42": [7.14, 1.39, 11.82], "O43": [10.91, 3.61, 5.91], "O44": [2.01, 7.26, 0.27], "O45": [4.13, 2.13, 1.07], "O46": [5.83, 4.9, 9.09], "O47": [11.71, 11.99, 1.97], "O48": [2.35, 9.48, 2.19], "O49": [8.15, 4.3, 5.12], "O50": [5.01, 11.99, 11.35], "O51": [-0.39, 7.15, 4.54], "O52": [7.17, 3.37, 2.74], "O53": [10.77, 10.81, 6.53], "O54": [2.12, 0.3, 1.94], "O55": [8.61, 5.14, 1.19], "O56": [8.76, 0.69, 4.69], "O57": [9.37, 1.28, 7.24], "O58": [3.56, 5.47, 10.35], "O59": [3.63, 4.52, 7.63], "O60": [12.64, 12.24, 10.32], "O61": [10.8, 1.99, 11.67], "O62": [3.57, 7.28, 7.94], "O63": [3.97, 2.9, 10.03], "O64": [6.37, 3.26, 7.07], "O65": [7.06, 0.58, 7.3], "O66": [2.55, 4.09, 1.18], "O67": [3.44, 6.8, 5.23], "O68": [3.22, 9.37, 9.68], "O69": [2.2, 11.53, 6.79], "O70": [5.84, 5.68, 6.0], "O71": [1.29, 6.07, 6.66], "O72": [4.59, 11.41, 5.15], "O73": [4.83, 11.02, 2.43], "O74": [0.92, 5.17, 11.52], "O75": [8.89, 7.62, 2.11], "O76": [12.29, 9.37, 11.46], "O77": [0.57, 2.5, 2.91], "O78": [7.6, 6.19, 10.76], "O79": [6.26, 2.19, 9.37], "O80": [4.62, 9.24, 12.29], "O81": [9.64, 3.17, 3.31], "O82": [1.54, 4.19, 9.13], "O83": [4.03, 1.69, 7.37], "O84": [4.74, 5.02, 3.33], "O85": [11.38, 7.35, 1.97], "O86": [6.39, 1.06, 3.55], "O87": [2.25, 7.05, 3.0], "O88": [1.86, 2.34, 11.74], "O89": [3.43, 2.86, 3.23], "O90": [4.37, 5.96, 0.87], "O91": [8.67, 0.84, 1.8], "O92": [1.03, 11.16, 4.41], "O93": [6.87, 7.86, 0.9], "O94": [7.15, 10.0, 2.79], "O95": [8.67, 8.35, 4.41], "O96": [5.46, 3.9, 0.05], "O97": [7.09, 6.17, 3.48], "O98": [10.44, 7.38, 11.3], "O99": [9.7, 11.16, 11.33], "O100": [4.34, -1.3, 7.75], "O101": [11.19, 9.64, 3.36], "O102": [1.41, 8.65, 5.49], "O103": [8.65, 9.69, 7.24], "O104": [8.22, 6.78, 6.69], "Al105": [5.29, 5.58, -1.07]}}, "gap_in_hse06_ev": 4.34, "gap_in_r2scan_ev": 3.25, "levels": [{"charges": "0/−1", "above_valence_edge_in_hse06_ev": 2.17, "below_conduction_edge_in_hse06_ev": 2.17, "above_valence_edge_in_r2scan_ev": 1.17, "notes_on_hse06": ["Here the spin changes on the atoms beside the Al, and hardly on the Al itself."]}, {"charges": "−1/−2", "above_valence_edge_in_hse06_ev": 1.35, "below_conduction_edge_in_hse06_ev": 2.99, "above_valence_edge_in_r2scan_ev": 0.7, "notes_on_hse06": ["Here the spin changes on the atoms beside the Al, and hardly on the Al itself."]}, {"charges": "0/−2", "above_valence_edge_in_hse06_ev": 1.76, "below_conduction_edge_in_hse06_ev": 2.58, "above_valence_edge_in_r2scan_ev": 0.94}], "vertical_levels": [{"from_charge": "−1", "to_charge": "−2", "above_valence_edge_in_hse06_ev": 3.3, "below_conduction_edge_in_hse06_ev": 1.04}], "gained_by_the_glass_itself_in_hse06_ev": 0.03, "states_in_hse06": [{"charge": "0", "unpaired_electrons": 0, "carriers": "on or beside the defect", "lowest_of_the_charges_tried_at_fermi_levels": "below 1.76 eV", "formation_energy_in_r2scan_ev": 3.28, "bonds_of_the_added_Al": "O at 1.75, O at 1.77, O at 1.79, O at 1.85 Å", "new_bonds_between_anions": ["O58–O63 at 1.44 Å"], "other_minima": [{"uncorrected_energy_over_this_in_hse06_ev": 0.25, "unpaired_electrons": 0}, {"uncorrected_energy_over_this_in_hse06_ev": 0.36, "unpaired_electrons": 0}], "unpaired_electrons_tried_in_either_method": [0, 2], "starts": {"HSE06": 3, "r²SCAN": 23}, "largest_force_ev_per_angstrom": 0.047, "relaxed_positions_of_atoms_that_moved_over_0.15_angstrom": {"Nb2": [12.68, 1.14, 11.92], "Nb4": [4.29, 4.69, 1.23], "Nb5": [7.47, 5.0, 6.78], "Nb6": [2.37, 2.41, 2.14], "Nb9": [4.98, 3.37, 8.02], "Nb12": [5.02, 6.34, 4.4], "Nb16": [5.75, 2.34, 11.25], "Nb18": [3.26, 7.94, 1.6], "Nb19": [2.26, 5.77, 8.1], "Nb22": [1.88, 4.28, 10.67], "Nb23": [0.69, 10.39, 2.78], "Nb26": [10.25, 7.79, 3.6], "Nb28": [1.65, 10.02, 9.85], "Nb29": [3.76, 11.07, 0.94], "O30": [4.84, 7.68, 2.81], "O32": [2.62, 11.08, 11.41], "O33": [6.04, 8.71, 7.41], "O34": [8.8, 1.71, 9.7], "O36": [6.13, 7.99, 4.78], "O38": [5.55, 7.34, 9.86], "O39": [1.68, 6.43, 9.79], "O41": [12.95, 10.12, 8.52], "O42": [7.33, 1.83, 11.88], "O43": [11.18, 3.49, 5.78], "O44": [1.87, 7.46, 0.45], "O45": [4.26, 2.61, 1.11], "O46": [6.1, 4.96, 8.57], "O47": [11.8, 11.8, 1.9], "O48": [2.35, 9.76, 2.16], "O49": [8.22, 4.53, 5.2], "O50": [5.17, 12.41, 11.52], "O52": [7.25, 3.27, 2.9], "O53": [10.82, 10.87, 6.71], "O54": [2.07, 0.65, 1.38], "O56": [8.84, 0.51, 4.64], "O57": [9.35, 1.35, 7.04], "O58": [3.73, 4.87, 10.24], "O59": [3.57, 4.48, 7.48], "O61": [10.94, 1.85, 11.67], "O63": [4.0, 3.48, 9.99], "O64": [6.44, 3.04, 6.88], "O65": [7.17, 0.39, 7.39], "O66": [2.45, 4.27, 1.21], "O67": [3.39, 6.58, 5.16], "O68": [3.29, 9.08, 9.87], "O69": [2.18, 11.74, 6.64], "O70": [5.78, 5.41, 5.8], "O71": [1.21, 6.22, 6.73], "O72": [4.74, 11.38, 5.36], "O73": [4.7, 11.3, 2.55], "O74": [0.56, 5.14, 11.64], "O76": [12.3, 9.3, 11.23], "O77": [0.57, 2.7, 2.6], "O78": [7.96, 6.22, 10.53], "O79": [6.17, 2.35, 9.37], "O80": [4.69, 9.5, 12.35], "O82": [1.4, 4.08, 8.95], "O83": [4.08, 1.71, 7.58], "O84": [4.63, 4.98, 3.02], "O87": [2.11, 7.4, 3.1], "O88": [1.73, 2.49, 11.32], "O89": [3.12, 2.3, 3.65], "O90": [4.14, 6.41, 0.69], "O92": [0.9, 11.24, 4.35], "O93": [6.8, 7.61, 0.95], "O94": [6.89, 9.89, 2.83], "O95": [8.58, 8.23, 4.44], "O96": [5.56, 4.29, -0.3], "O97": [6.98, 6.07, 3.37], "O100": [3.98, -1.28, 7.9], "O101": [11.05, 9.56, 3.46], "O103": [8.72, 9.58, 7.16], "O104": [7.96, 6.81, 6.87], "Al105": [5.86, 5.56, -1.61]}}, {"charge": "−1", "unpaired_electrons": 1, "carriers": "on or beside the defect", "formation_energy_in_r2scan_ev": 4.46, "correction_included_in_hse06_ev": 0.17, "bonds_of_the_added_Al": "O at 1.84, O at 1.90, O at 1.92, O at 1.93, O at 1.97, O at 1.99 Å", "atoms_with_most_spin": [{"atom": "O46", "spin": 0.9, "from_the_added_atom_angstrom": 1.9, "bonds": "Al at 1.92, Nb at 2.18 Å"}], "other_minima": [{"uncorrected_energy_over_this_in_hse06_ev": 0.88, "unpaired_electrons": 1}, {"uncorrected_energy_over_this_in_hse06_ev": 1.95, "unpaired_electrons": 1, "carriers": "some trapped elsewhere in the film"}], "unpaired_electrons_tried_in_either_method": [1], "starts": {"HSE06": 5, "r²SCAN": 15}, "largest_force_ev_per_angstrom": 0.016, "relaxed_positions_of_atoms_that_moved_over_0.15_angstrom": {"Nb4": [4.38, 4.33, 1.59], "Nb6": [2.35, 2.13, 2.27], "Nb7": [11.34, 4.05, 4.25], "Nb8": [8.17, 6.53, 0.22], "Nb10": [9.18, 1.16, 11.54], "Nb16": [5.61, 2.17, 11.24], "Nb20": [0.42, 7.0, 11.35], "Nb23": [0.76, 10.38, 2.66], "Nb25": [7.02, 8.01, 2.82], "Nb26": [10.3, 7.76, 3.53], "O33": [6.13, 8.65, 7.47], "O38": [5.35, 7.53, 9.99], "O41": [12.71, 10.17, 8.54], "O42": [7.22, 1.62, 11.83], "O43": [11.14, 3.34, 5.76], "O45": [4.28, 2.34, 1.38], "O47": [11.68, 11.83, 1.88], "O49": [8.26, 4.47, 5.19], "O50": [5.04, 12.23, 11.6], "O52": [7.17, 3.45, 2.94], "O54": [2.01, 0.32, 1.69], "O55": [8.45, 4.88, 1.13], "O56": [8.67, 0.81, 4.75], "O65": [7.14, 0.51, 7.41], "O66": [2.57, 4.1, 1.42], "O69": [2.18, 11.6, 6.59], "O72": [4.73, 11.28, 5.24], "O75": [8.76, 7.07, 2.24], "O76": [12.22, 9.29, 11.34], "O77": [0.56, 2.59, 2.61], "O78": [7.39, 6.13, 10.81], "O84": [4.59, 4.93, 3.33], "O85": [11.25, 7.37, 1.85], "O88": [1.92, 2.36, 11.56], "O89": [3.0, 2.11, 3.84], "O90": [4.4, 6.08, 0.75], "O91": [8.68, 1.01, 1.82], "O92": [0.95, 11.1, 4.3], "O94": [7.07, 9.86, 2.8], "O96": [5.34, 3.97, -0.12], "O97": [6.96, 6.06, 3.54], "O98": [10.34, 7.15, 11.25], "O100": [4.12, -1.24, 7.81], "O104": [8.08, 6.83, 6.77], "Al105": [5.07, 5.64, -1.07]}}, {"charge": "−2", "unpaired_electrons": 0, "lowest_of_the_charges_tried_at_fermi_levels": "above 1.76 eV", "formation_energy_in_r2scan_ev": 5.15, "correction_included_in_hse06_ev": 0.46, "bonds_of_the_added_Al": "O at 1.76, O at 1.76, O at 1.79, O at 1.84 Å", "other_minima": [{"uncorrected_energy_over_this_in_hse06_ev": 0.15, "unpaired_electrons": 0}], "unpaired_electrons_tried_in_either_method": [0, 2], "starts": {"HSE06": 3, "r²SCAN": 12}, "largest_force_ev_per_angstrom": 0.029, "relaxed_positions_of_atoms_that_moved_over_0.15_angstrom": {"Nb2": [12.67, 1.17, 11.91], "Nb4": [4.36, 4.6, 1.3], "Nb5": [7.4, 4.93, 6.85], "Nb6": [2.41, 2.33, 2.12], "Nb7": [11.37, 4.13, 4.21], "Nb10": [9.18, 1.13, 11.43], "Nb12": [5.02, 6.37, 4.42], "Nb13": [8.32, 4.75, 3.28], "Nb16": [5.66, 2.24, 11.16], "Nb18": [3.2, 7.84, 1.6], "Nb22": [2.25, 4.23, 10.68], "Nb23": [0.71, 10.43, 2.77], "Nb28": [1.64, 10.04, 9.87], "Nb29": [3.74, 10.97, 0.98], "O32": [2.59, 11.07, 11.45], "O33": [6.08, 8.73, 7.42], "O34": [8.9, 1.74, 9.63], "O36": [6.16, 8.03, 4.81], "O38": [5.58, 7.41, 9.88], "O41": [12.91, 10.15, 8.53], "O42": [7.31, 1.84, 11.79], "O43": [11.27, 3.43, 5.74], "O44": [1.88, 7.48, 0.37], "O45": [4.3, 2.54, 1.15], "O46": [6.08, 4.95, 8.62], "O47": [11.77, 11.83, 1.9], "O48": [2.34, 9.7, 2.19], "O49": [8.19, 4.51, 5.25], "O50": [5.18, 12.29, 11.55], "O52": [7.25, 3.27, 2.95], "O53": [10.82, 10.93, 6.75], "O54": [2.07, 0.53, 1.54], "O55": [8.55, 5.1, 1.35], "O56": [8.86, 0.45, 4.57], "O57": [9.25, 1.43, 6.9], "O58": [3.34, 5.55, 10.13], "O61": [10.95, 1.89, 11.65], "O63": [4.07, 3.08, 9.99], "O64": [6.45, 3.07, 6.98], "O65": [7.2, 0.31, 7.45], "O67": [3.4, 6.68, 5.15], "O68": [3.29, 9.12, 9.87], "O69": [2.18, 11.73, 6.63], "O70": [5.76, 5.46, 5.83], "O72": [4.73, 11.31, 5.33], "O73": [4.73, 11.22, 2.57], "O77": [0.6, 2.73, 2.52], "O78": [7.92, 6.18, 10.58], "O80": [4.68, 9.44, 12.37], "O81": [9.68, 3.12, 3.44], "O82": [1.39, 4.26, 9.07], "O84": [4.66, 4.94, 3.1], "O87": [2.15, 7.3, 3.06], "O88": [1.88, 2.39, 11.4], "O89": [3.09, 2.29, 3.67], "O90": [4.16, 6.33, 0.78], "O92": [0.89, 11.25, 4.36], "O93": [6.79, 7.58, 0.97], "O94": [6.97, 9.9, 2.82], "O95": [8.6, 8.22, 4.45], "O96": [5.48, 4.28, -0.3], "O99": [9.54, 11.23, 11.4], "O100": [4.02, -1.25, 7.92], "O101": [11.07, 9.58, 3.45], "O103": [8.77, 9.56, 7.14], "O104": [7.93, 6.78, 6.92], "Al105": [5.8, 5.58, -1.57]}}], "notes_on_the_results": {"warnings": ["A later check found that this learned potential's quench tends to leave Nb₂O₅ too open. We haven't tested how that affects the defects."]}}